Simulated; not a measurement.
{"formula": "C10H22N4O8", "space_group": "P1", "property": "orbital make-up of the electronic states", "method": {"name": "r²SCAN+rVV10, with Löwdin's projections of the states", "program": "our DFT code", "known_error": "In our tests on 61 crystals, our DFT code and VASP agreed within 0.05 eV on a centre and 1 point on a share nine times in ten, but another choice of orbitals often changes a share by 10 to 60% of itself, and typically moves a centre by 0.1 eV, or by 0.3 for an early metal's d and 0.7 for a metal's p."}, "notes": ["Our DFT code projects the states on free atoms' orbitals, made orthogonal by Löwdin's method, and our own script averages over energy, so counts and shares are approximate.", "A shell's centre is the mean energy of the middle 80% of its filled states, over all its element's atoms, and its marks are the means around their 10% and 90% points. Its count includes its share of the bonds, so a formally empty shell has one too.", "What a shell has below the lowest energy that is counted, as in the 2s bands of N, O and F, is left out, so its count can be short.", "Energies are from the valence-band top, and states are counted down to −12 eV. A shell may have gaps between its marks, so its centre is a mean and needn't be a level. Weight in a distant band can pull a mark far out, and the centre too.", "The shares of the highest filled and the lowest empty state are means over any states that are degenerate with them. Those within 0.3 eV can differ, since a flatter band nearby can outweigh that state.", "The rest of the states lies in shells that aren't named, such as most elements' outer s, or in no orbital, as between the atoms.", "The remaining notes are on the crystal's structure and ground state.", "In a crystal of molecules, the gap in r²SCAN+rVV10 was typically 35 to 45% narrower than by G₀W₀ in our tests."], "caution": "The crystal's structure or ground state is in some doubt; see the notes after the results.", "structure": {"cell": {"a": 5.305, "b": 7.574, "c": 9.643, "alpha": 109.77, "beta": 96.41, "gamma": 100.54}, "sites": [["C", "1a", 0, 0, 0], ["C", "1a", 0.0155, 0.0322, 0.1654], ["C", "1a", 0.0333, 0.5385, 0.1334], ["C", "1a", 0.2816, 0.6407, 0.1778], ["C", "1a", 0.348, 0.1451, 0.3921], ["C", "1a", 0.4671, 0.6982, 0.3209], ["C", "1a", 0.6225, -0.0192, 0.7145], ["C", "1a", 0.6829, 0.807, 0.7457], ["C", "1a", 0.7465, 0.8513, 0.914], ["C", "1a", 0.8591, 0.4504, 0.2151], ["H", "1a", 0.0094, 0.1355, 0.981], ["H", "1a", 0.0054, 0.9755, 0.4043], ["H", "1a", 0.0628, 0.858, 0.6981], ["H", "1a", 0.1682, 0.9465, 0.9619], ["H", "1a", 0.2056, 0.5572, 0.3957], ["H", "1a", 0.2176, 0.4615, 0.8144], ["H", "1a", 0.2541, 0.0554, 0.5597], ["H", "1a", 0.3981, 0.2213, 0.2133], ["H", "1a", 0.3701, 0.6922, 0.0982], ["H", "1a", 0.4405, 0.2542, 0.8087], ["H", "1a", 0.5195, 0.3911, 0.9725], ["H", "1a", 0.5123, 0.6863, 0.6965], ["H", "1a", 0.5819, 0.9013, 0.9605], ["H", "1a", 0.6638, 0.2063, 0.5523], ["H", "1a", 0.7107, 0.3135, 0.4202], ["H", "1a", 0.7495, 0.7153, 0.9296], ["H", "1a", 0.8387, 0.6945, 0.5562], ["H", "1a", 0.8635, 0.104, 0.2085], ["H", "1a", 0.9258, 0.3622, 0.7568], ["H", "1a", 0.9565, 0.6362, 0.7014], ["H", "1a", 0.9729, 0.8915, 0.1763], ["H", "1a", 0.9411, 0.5136, 0.0199], ["O", "1a", 0.0487, 0.4847, 0.7787], ["O", "1a", 0.4028, 0.634, 0.4253], ["O", "1a", 0.3962, 0.008, 0.7286], ["O", "1a", 0.4797, 0.3924, 0.8713], ["O", "1a", 0.6335, 0.3592, 0.1441], ["O", "1a", 0.6832, 0.8025, 0.338], ["O", "1a", 0.7986, 0.087, 0.6836], ["O", "1a", 0.9404, 0.4674, 0.3496], ["N", "1a", 0.1914, 0.0485, 0.454], ["N", "1a", 0.2716, 0.1403, 0.2542], ["N", "1a", 0.585, 0.2489, 0.471], ["N", "1a", 0.8994, 0.7453, 0.6702]], "relaxed_in": "r²SCAN+rVV10", "starting_structure": "a measured one from the Crystallography Open Database"}, "values": {"filled_shells": {"C 2p": {"electrons_per_atom": 2.5, "centre_eV": -4.94, "lower_mark_eV": -9.1, "upper_mark_eV": -1.7}, "H 1s": {"electrons_per_atom": 0.6, "centre_eV": -5.9, "lower_mark_eV": -9.6, "upper_mark_eV": -2.3}, "O 2p": {"electrons_per_atom": 4.8, "centre_eV": -2.99, "lower_mark_eV": -7.2, "upper_mark_eV": -0.5}, "N 2p": {"electrons_per_atom": 4.0, "centre_eV": -5.32, "lower_mark_eV": -9.3, "upper_mark_eV": -0.2}}, "shares_within_0.3_eV_of_the_valence_band_top_percent": {"N 2p": 51, "O 2p": 34, "C 2p": 7, "H 1s": 6, "the rest": 2}, "shares_within_0.3_eV_of_the_conduction_band_bottom_percent": {"C 2p": 69, "O 2p": 27, "the rest": 3}, "shares_of_the_highest_filled_state_percent": {"N 2p": 75, "O 2p": 9, "H 1s": 8, "C 2p": 6, "the rest": 2}, "shares_of_the_lowest_empty_state_percent": {"C 2p": 70, "O 2p": 27, "the rest": 3}}, "ground_state": {"method": "r²SCAN+rVV10", "program": "our DFT code", "energy_above_hull_meV_per_atom": 110, "magnetic_order": "none"}, "notes_on_the_results": {"notes": ["The remaining notes are on the crystal's structure and ground state.", "The crystal's relaxation moved far from the starting structure.", "Its volume ends 8% smaller than in the measured structure from which it began. The calculation leaves out thermal and zero-point expansion."]}, "run_times": {"this_property": ["Our DFT code, r²SCAN+rVV10 single point with density of states (44 atoms, 60 k-points, 616-point k-mesh for the density of states): 2.5 min on 16 vCPUs (AMD EPYC)."]}}